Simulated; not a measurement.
{"fragment": "CH3C(O)CHC(CH2)O", "formula": "C5H6O2", "face": "Rh(211)", "about": "Part of a network of reactions for the thermal atomic layer deposition of Rh on itself. The slab was cut from the crystal at rev-vdW-DF2's lattice (a = 3.811 Å), and is 8.4 Å thick, with its lowest 50% of atoms held. It has (111) terraces three atoms wide, between (100) steps. In rev-vdW-DF2's tests of this slab with Cl, CO and an adatom, a finer k-mesh than the energies' moved an energy of adsorption by up to 0.02 eV (1.3%), a wider cell (where the site was the same) by 0.006 eV (0.4%), and more held layers by 0.03 eV (1.7%), where the percentages are of those energies' mean size. The clean slab has no moment in rev-vdW-DF2, but r²SCAN+rVV10 has a magnetic state that is 2 meV an atom lower, which isn't used.", "method": "Plane-wave PAW DFT. rev-vdW-DF2 made the structures and vibrations, from starts that learned potentials proposed, and r²SCAN+rVV10, optB88-vdW and RPBE are single points on those structures. optB88-vdW is close kin to rev-vdW-DF2, so their agreement shows little, and RPBE has no dispersion, so it binds large fragments too weakly. A star marks what is adsorbed. Each fragment is alone in its cell on a clean face, where a film that grows is crowded and rough. Energies are electronic, with no zero-point energy unless they say so. The slab is Rh72, with its lowest 36 atoms held, in a cell of 1.07 nm² by 25 Å, with a dipole correction. Its k-mesh is 2×2 shifted for structures and 3×3 for energies, which are extrapolated from a Gaussian smearing of 0.2 eV. Each energy had a search for lower electronic states. rev-vdW-DF2's also tested for a magnet, and the other methods have spin only where it found one. Free molecules and solids were relaxed in rev-vdW-DF2 too, in cells and meshes of their own, and each method has one cutoff for them and the slab. Atoms count as bonded within 1.22 times the sum of their covalent radii plus 0.1 Å, and hollows of different stacking aren't told apart. Wavenumbers are with the slab held still, so by the reduced mass the stretch of a bond to one of its atoms is too low, by up to about half where that atom is much the lighter.", "search": "The learned potential PET-MAD relaxed 112 starts, which were made by docking it at random sites. It then tried 96 changes to the lowest. Another learned potential relaxed 144 more starts. DFT relaxed 5 of the proposed structures.", "known_errors": ["Against 9 binding energies of H, O and small molecules on Ru, Rh and Ir, derived from measurements, the mean absolute error was 0.33 eV (29% of the mean size) in rev-vdW-DF2, 0.49 (43%) in r²SCAN+rVV10, 0.33 (29%) in optB88-vdW and 0.29 (25%) in RPBE. In rev-vdW-DF2, all of them were too strong. RPBE's error is mostly that of NH₃ and two alkanes, which it binds too weakly or not at all. In rev-vdW-DF2, 7 differences between them of over 0.2 eV (0.61 on average) were 25% off, and 100% had the right sign. So rev-vdW-DF2 missed our pass mark (0.2 eV and 25%, with differences under 50% off and 85% right in sign). Trends between faces are barely tested. No measured case had a halogen, a precursor or a large ligand, or was on Mo or a compound.", "A random 75 early fragments were searched again, about three times as hard and from another seed. In rev-vdW-DF2 that found a state over 0.1 eV lower (3% of a mean formation energy) in 6 of them, by at most 0.8 eV. The larger ones among them had had about 50 to 65 starts on PET-MAD, where later ones have 112."], "first_starts_that_became_something_else_on_PET-MAD": {"cyclo[C(O)CH(C(CH3)(O))CH2]*": 2}, "formation_energy_eV": {"reaction": "5 CH4(g) + 2 H2O(g) → CH3C(O)CHC(CH2)O* + 9 H2(g)", "rev-vdW-DF2": 3.94, "r²SCAN+rVV10": 4.3, "optB88-vdW": 3.82, "RPBE": 6.31, "range": "2.49 eV, 54% of their mean size (0.48 eV without RPBE)", "signs": "agree"}, "in_rev-vdW-DF2": {"bonded": "C to 1 Rh (×4); O to 1 Rh (×2)", "bonds_to_the_slab_Å": {"C1–Rh(s)": [2.14], "C4–Rh(s)": [2.51], "O5–Rh(s)": [2.06], "C6–Rh(s)": [2.14], "C8–Rh(s)": [2.24], "O13–Rh(s)": [2.03]}, "own_bonds_Å": {"C1–C4": 1.46, "C4–O5": 1.31, "C4–C6": 1.45, "C6–C8": 1.45, "C8–C9": 1.5, "C8–O13": 1.33}, "bader_charge_e": -0.7, "bader_charges_e": {"C1": -0.11, "C4": 0.68, "O5": -1.04, "C6": -0.11, "C8": 0.61, "C9": 0.02, "O13": -1.0}, "work_function_eV": {"clean": 5.15, "with_it": 4.99}, "d_band_centre_of_the_bonded_atoms_when_clean_eV": -1.66, "largest_move_of_a_slab_atom_Å": 0.14, "wavenumbers_cm-1": "64 89 114 138 171 205 279 319 346 369 393 425 478 549 597 644 708 791 847 921 933 974 988 994 1136 1217 1276 1309 1344 1370 1406 1415 1424 2925 2989 2989 3030 3055 3071", "poses_and_their_eV_above_it_on_the_structures_mesh": [["C to 1 Rh (×4); O to 1 Rh (×2)", 0.0], ["C to 1 Rh (×3); O to 1 Rh (×2)", 0.12], ["C to 1 Rh (×3); O to 1 Rh (×2)", 0.21], ["C to 1 Rh (×3); O to 1 Rh; O to 2 Rh", 0.21], ["C to 1 Rh (×3); O to 2 Rh; O to 1 Rh", 0.44]], "structure_Å": "C1 0.00 0.00 1.51; H2 -0.99 0.39 1.76; H3 0.14 -1.06 1.74; C4 1.10 0.89 1.87; O5 0.87 2.18 2.01; C6 2.42 0.30 2.00; H7 2.44 -0.79 2.06; C8 3.72 0.94 2.06; C9 3.98 2.32 2.59; H10 4.30 2.22 3.65; H11 4.80 2.78 2.03; H12 3.08 2.94 2.55; O13 4.78 0.14 1.95; Rh(s) 0.30 0.21 -0.60; Rh(s) 2.80 1.00 0.01; Rh(s) 0.69 2.82 0.06; Rh(s) 4.89 -0.64 0.08"}, "run_times": ["a search for a fragment's poses with the learned potential PET-MAD (85 atoms): 964 s on 16 vCPUs (Intel Xeon).", "relaxations with a learned potential, and not DFT (85 atoms): 23 s on one shared H100.", "rev-vdW-DF2 relaxation of a slab, 6 runs (72 to 85 atoms): 34 to 244 s each on 16 vCPUs (AMD EPYC, Intel Xeon).", "rev-vdW-DF2 single point on a slab, with a search for lower electronic states, 3 runs (72 to 85 atoms): 25 to 480 s each on 16 vCPUs (AMD EPYC).", "r²SCAN+rVV10 single point on a slab, with a search for lower electronic states, 2 runs (72 to 85 atoms): 122 to 526 s each on 16 vCPUs (AMD EPYC, Intel Xeon).", "optB88-vdW single point on a slab, with a search for lower electronic states, 2 runs (72 to 85 atoms): 38 to 73 s each on 16 vCPUs (AMD EPYC, Intel Xeon).", "RPBE single point on a slab, with a search for lower electronic states, 2 runs (72 to 85 atoms): 29 to 74 s each on 16 vCPUs (AMD EPYC).", "rev-vdW-DF2 force constants of an adsorbate by finite differences in the DFT code, 3 runs (85 atoms): 385 to 659 s each on 16 vCPUs (AMD EPYC, Intel Xeon)."]}